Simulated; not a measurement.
{"formula": "CsYTe3O8", "space_group": "R-3", "property": "relaxed structure and ground state", "method": {"name": "BLYP", "program": "dft", "in_general": "The crystal is relaxed with density functional theory in a plane-wave PAW code, using BLYP, a GGA functional, with spin. DFT starts from a learned potential's guess (PET-MAD or PET-OMat) where that lies near the starting structure, and from the starting structure too where the guess goes far. A few collinear magnetic orders are tried wherever a moment survives, and the relaxation keeps the starting symmetry unless such an order lowers it. All this is at 0 K, for perfectly ordered crystals, without zero-point energy, spin–orbit coupling, a Hubbard U or long-range dispersion forces."}, "structure": {"cell": {"a": 7.587, "c": 30.252}, "sites": [["Cs", "6c", 0, 0, 0.1433], ["Y", "3a", 0, 0, 0], ["Y", "3b", 0, 0, 0.5], ["Te", "18f", -0.0004, 0.4803, 0.9372], ["O", "6c", 0, 0, 0.2591], ["O", "6c", 0, 0, 0.3845], ["O", "18f", 0.0107, 0.2448, 0.9533], ["O", "18f", 0.0477, 0.5668, 0.1242]], "relaxed_in": "BLYP", "starting_structure": "a measured one from the Crystallography Open Database", "before_relaxation": {"space_group": "R-3", "cell": {"a": 7.377, "c": 28.933}, "sites": [["Cs", "6c", 0, 0, 0.1426], ["Y", "3a", 0, 0, 0], ["Y", "3b", 0, 0, 0.5], ["Te", "18f", 0.0017, 0.4951, 0.94], ["O", "6c", 0, 0, 0.2593], ["O", "6c", 0, 0, 0.3819], ["O", "18f", 0.0063, 0.2477, 0.9513], ["O", "18f", 0.0424, 0.5274, 0.1228]]}}, "values": {"volume_Å3_per_atom": 19.34, "density_g_per_cm3": 4.84, "formation_energy_eV_per_atom": -1.699, "band_gap_eV": 3.4, "least_direct_gap_eV": 3.46, "magnetic_order": "none"}, "measured": ["Measured at 298 K: a = 7.377 Å and c = 28.933 Å (Kim et al., Inorganic Chemistry, 2014; COD 4341956). The relaxed volume is 10.6% larger. In the measured cell, the relaxed fractional coordinates put every atom within 0.28 Å of its measured place."], "notes_on_the_results": {"notes": ["Relaxed CsYTe₃O₈: space group R-3, 26 atoms in the primitive cell, 19.34 Å³ per atom, 4.84 g/cm³", "Neighbours: Cs has 10 O at 3.22 to 3.53 Å [3 more O at 4.17 Å]. Y1 and Y2 have 6 O at 2.30 Å [YO₆ octahedron, angles 86 to 94°]. Te has 4 O (2 at 1.89, 1 at 2.22 and 1 at 2.23 Å, the nearest two 100° apart). O1 has 3 Te at 2.23 Å and 1 Cs at 3.50 Å. O2 has 3 Te at 2.22 Å. O3 has 1 Te at 1.89 Å, 1 Y at 2.30 Å and 1 Cs at 3.44 Å. O4 has 1 Te at 1.89 Å, 1 Y at 2.30 Å and 2 Cs at 3.22 and 3.53 Å.", "Formation energy: −1.699 eV per atom, from bcc Cs (space group Im-3m), hcp Y (space group P6_3/mmc), trigonal Te (space group P3_121) and O₂ molecules.", "Magnetism: no moments survive from a start with parallel spins.", "Band gap (BLYP): 3.40 eV, indirect, from a point near k = (0.02, 0.29, 0.38) to Γ. At their nearest, the two edges' k-points lie 0.30 Å⁻¹ apart. The least direct gap is 3.46 eV, at Γ. Here k is in the reciprocal axes of the conventional cell."]}, "run_times": {"this_calculation": ["BLYP single point, 2 runs (26 atoms): 11 s (25 k-points, spin-polarised) and 11 s (81 k-points) on 4 vCPUs (AMD EPYC).", "BLYP relaxation (26 atoms, 25 k-points, 9 steps): 7 s on 16 vCPUs (AMD EPYC).", "BLYP single point with band energies (26 atoms, 25 k-points, bands at 33 k-points): 9 s on 16 vCPUs (AMD EPYC).", "BLYP single point with band energies, 2 runs (26 atoms, 25 k-points): 9 s (bands at 15 k-points) and 10 s (bands at 18 k-points) on 4 vCPUs (AMD EPYC).", "Together these used 7.0 vCPU-minutes."]}}